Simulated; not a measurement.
{"formula": "IrSb3", "space_group": "Im-3", "property": "relaxed structure and ground state", "method": {"name": "revPBE", "program": "dft", "in_general": "The crystal is relaxed with density functional theory in a plane-wave PAW code, using revPBE, a GGA functional, with spin. DFT starts from a learned potential's guess (PET-MAD or PET-OMat) where that lies near the starting structure, and from the starting structure too where the guess goes far. A few collinear magnetic orders are tried wherever a moment survives, and the relaxation keeps the starting symmetry unless such an order lowers it. All this is at 0 K, for perfectly ordered crystals, without zero-point energy, spin–orbit coupling, a Hubbard U or long-range dispersion forces."}, "values": {"volume_Å3_per_atom": 26.25, "density_g_per_cm3": 8.82, "formation_energy_eV_per_atom": -0.322, "band_gap_eV": 0.0, "magnetic_order": "none"}, "structure": {"cell": {"a": 9.435}, "sites": [["Ir", "8c", 0.25, 0.25, 0.25], ["Sb", "24g", 0, 0.154, 0.34]], "relaxed_in": "revPBE", "starting_structure": "a measured one from the Crystallography Open Database", "before_relaxation": {"space_group": "Im-3", "cell": {"a": 9.249}, "sites": [["Ir", "8c", 0.25, 0.25, 0.25], ["Sb", "24g", 0, 0.157, 0.343]]}}, "measured": ["Measured at an unlisted temperature: a = 9.249 Å (Kjekshus and Pedersen, Acta Crystallographica 14, 1065, 1961; COD 2310426). The relaxed volume is 6.2% larger. In the measured cell, the relaxed fractional coordinates put every atom within 0.04 Å of its measured place."], "notes_on_the_results": {"notes": ["Relaxed IrSb₃: space group Im-3, 16 atoms in the primitive cell, 26.25 Å³ per atom, 8.82 g/cm³", "Neighbours: Ir has 6 Sb at 2.67 Å [octahedron, angles 85 to 95°]. Sb has 2 Ir at 2.67 Å and 2 Sb at 2.91 and 3.02 Å.", "Formation energy: −0.322 eV per atom, from fcc Ir (space group Fm-3m) and rhombohedral Sb (space group R-3m).", "Magnetism: no moments survive from a start with parallel spins.", "Band gap (revPBE): none, or under 0.05 eV, as the valence and conduction bands touch or nearly do. They are at most 0.01 eV apart, and the search goes no further. The density of states at the Fermi level, averaged over about 0.1 eV, is under 0.02 per eV per atom."]}, "run_times": {"this_calculation": ["revPBE single point, 4 runs (16 atoms): from 6 s (5×5×5 k-mesh, light settings) to 11 s (6×6×6 k-mesh) on 4 vCPUs (AMD EPYC), summing to 33 s.", "revPBE relaxation (16 atoms, 4×4×4 k-mesh, 5 steps): 11 s on 4 vCPUs (AMD EPYC).", "revPBE relaxation (16 atoms, 5×5×5 k-mesh, 2 steps): 11 s on 16 vCPUs (Intel Xeon).", "revPBE single point with band energies, 2 runs (16 atoms, 5×5×5 k-mesh): 8 s (bands at 2 k-points) and 16 s (bands at 35 k-points) on 4 vCPUs (AMD EPYC).", "revPBE single point with band energies (16 atoms, 5×5×5 k-mesh, bands at 133 k-points): 14 s on 16 vCPUs (AMD EPYC).", "Together these used 11 vCPU-minutes."]}}